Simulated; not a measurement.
{"formula": "TaO2", "space_group": "Pbca", "property": "Seebeck coefficient against doping and temperature", "of": {"carriers": "holes"}, "method": {"name": "Boltzmann equation at a constant relaxation time, on HSE06's bands with spin–orbit coupling, as our own script fitted them to its levels and r²SCAN's", "program": "The DFT code and BoltzTraP2 26.3.1", "known_error": "In our tests on five undoped semimetals at 300 K, it had the wrong sign in two, and missed the measured coefficients by 8 to 79 μV/K, while it gave another, Fe₂VAl, a false gap of about 1 eV. In later tests with the DFT code on ScAs and WSi₂, whose bands overlap by over 1 eV, it had the right signs, and missed their small coefficients by up to 7 μV/K. In our tests on 16 doped crystals with gaps under 1 eV in r²SCAN, it missed 66 measured coefficients by 20 μV/K in the median, and nine in ten by under 70."}, "notes": ["BoltzTraP2 interpolated the bands from 238 k-points that symmetry leaves distinct, and misses further points near the edges by about 2 meV.", "The undoped values hang on the gap, and the coefficient above all on the assumption that electrons and holes have the same relaxation time. At 300 K they hold only for a perfect crystal, since a real one's defects can outnumber so few carriers.", "Each mass is that of one parabolic band with as many holes and the same conductivity or Seebeck coefficient. Those are of the holes alone, and count the undoped crystal's own among them.", "The values without an axis are for grains of all orientations side by side.", "While one sign of carrier conducts, the coefficient depends on how the relaxation time changes with energy, and not on its length. The second set of values has scattering in proportion to the density of states, which in doped crystals missed measurements by more, nearly always falling short, and sometimes had the wrong sign.", "Doping only moves the Fermi level in the static crystal's bands, which is crude at 10²¹ per cm³. Phonon drag and polarons are left out, and whether the crystal can be so doped or so heated isn't calculated."], "caution": "Some of these results are doubtful; see the notes after them.", "structure": {"cell": {"a": 5.293, "b": 9.224, "c": 5.696}, "sites": [["Ta", "8c", 0.0934, 0.1207, 0.111], ["O", "8c", 0.0707, 0.7417, 0.1083], ["O", "8c", 0.2543, 0.5027, 0.3606]], "relaxed_in": "r²SCAN", "starting_structure": "a guess, made by putting other elements into another crystal's structure, and relaxing or resizing it with learned potentials"}, "values": {"net_doping_per_cm3": [1e+18, 1e+19, 1e+20, 1e+21], "seebeck_coefficient_microvolt_per_K": {"300 K": [651, 456, 282, 150], "600 K": [-186, 448, 396, 211], "900 K": [-198, -132, 335, 244]}, "seebeck_coefficient_with_scattering_by_density_of_states_microvolt_per_K": {"300 K": [461, 268, 102, 64], "600 K": [-418, -211, 238, 124], "900 K": [-280, -298, -206, 158]}, "seebeck_coefficient_by_axis_microvolt_per_K": {"a": {"300 K": [659, 464, 292, 169], "600 K": [70, 547, 416, 229], "900 K": [-43, 72, 414, 263]}, "b": {"300 K": [680, 484, 306, 151], "600 K": [-108, 481, 395, 203], "900 K": [-148, -68, 350, 229]}, "c": {"300 K": [590, 395, 219, 110], "600 K": [-378, 227, 365, 203], "900 K": [-300, -286, 169, 249]}}, "conductivity_over_relaxation_time_1e18_per_ohm_m_s": {"300 K": [0.013, 0.13, 1.2, 9.7], "600 K": [0.082, 0.11, 0.95, 9.0], "900 K": [0.79, 0.67, 0.95, 8.0]}, "conductivity_over_relaxation_time_by_axis_1e18_per_ohm_m_s": {"a": {"300 K": [0.01, 0.1, 0.94, 8.3], "600 K": [0.041, 0.094, 0.87, 8.5], "900 K": [0.38, 0.36, 0.88, 8.1]}, "b": {"300 K": [0.018, 0.18, 1.8, 17], "600 K": [0.11, 0.17, 1.5, 14], "900 K": [0.95, 0.82, 1.4, 12]}, "c": {"300 K": [0.0099, 0.096, 0.8, 4.3], "600 K": [0.098, 0.068, 0.46, 3.9], "900 K": [1.1, 0.82, 0.54, 3.6]}}, "undoped_seebeck_coefficient_microvolt_per_K": {"300 K": -510, "600 K": -280, "900 K": -204}, "undoped_seebeck_coefficient_with_scattering_by_density_of_states_microvolt_per_K": {"300 K": -748, "600 K": -403, "900 K": -278}, "undoped_seebeck_coefficient_by_axis_microvolt_per_K": {"a": {"300 K": -188, "600 K": -84, "900 K": -56}, "b": {"300 K": -464, "600 K": -221, "900 K": -156}, "c": {"300 K": -665, "600 K": -406, "900 K": -300}}, "undoped_conductivity_over_relaxation_time_1e18_per_ohm_m_s": {"300 K": 0.00033, "600 K": 0.098, "900 K": 0.81}, "undoped_conductivity_over_relaxation_time_by_axis_1e18_per_ohm_m_s": {"a": {"300 K": 0.00014, "600 K": 0.044, "900 K": 0.39}, "b": {"300 K": 0.00043, "600 K": 0.12, "900 K": 0.96}, "c": {"300 K": 0.00042, "600 K": 0.13, "900 K": 1.1}}, "undoped_carriers_of_each_sign_per_cm3": {"300 K": 4800000000000000.0, "600 K": 1.6e+18, "900 K": 1.4e+19}, "fermi_level_below_the_valence_band_top_eV": {"300 K": [-0.11, -0.05, 0.01, 0.09], "600 K": [-0.28, -0.2, -0.08, 0.05], "900 K": [-0.34, -0.31, -0.19, 0.0]}, "conductivity_mass_in_electron_masses": {"300 K": [2.2, 2.2, 2.4, 2.9], "600 K": [2.9, 2.9, 3.0, 3.1], "900 K": [3.4, 3.4, 3.4, 3.5]}, "seebeck_mass_in_electron_masses": {"300 K": [3.4, 3.5, 4.1, 6.1], "600 K": [5.1, 5.1, 5.1, 5.3], "900 K": [4.8, 4.8, 4.8, 4.7]}, "highest_power_factor_over_relaxation_time_1e10_W_per_m_K2_s": {"300 K": 22, "600 K": 40, "900 K": 47}, "doping_at_that_power_factor_per_cm3": {"300 K": 1e+21, "600 K": 1e+21, "900 K": 1e+21}, "seebeck_coefficient_at_that_power_factor_microvolt_per_K": {"300 K": 150, "600 K": 211, "900 K": 244}, "gap_of_these_bands_eV": 0.45}, "ground_state": {"method": "r²SCAN", "program": "dft", "energy_above_hull_meV_per_atom": 50, "magnetic_order": "none"}, "notes_on_the_results": {"notes": ["The bands are r²SCAN's, corrected by a fit to HSE06's own levels at 62 k-points. Near the edges the fit misses a point that is left out of it by about 19 meV, on average.", "The bands have a gap of 0.45 eV, against an overlap of 0.06 eV in r²SCAN with spin–orbit coupling. HSE06 was made self-consistent on a thin k-mesh, which can widen a narrow gap by about 0.05 eV.", "Within 0.3 eV of their top, the valence bands have maxima at a point near k = (0, 0, 0.1) (2 valleys), at a point near k = (0.19, 0, 0.5) (2 valleys, 0.08 eV lower), at a point near k = (0.21, 0, 0.5) (2 valleys, 0.13 eV lower), at Γ (one valley, 0.13 eV lower) and further off at other points. Here k is in the reciprocal axes of the conventional cell. Near the valence band's top the fit misses one of HSE06's own levels by 66 meV, so a valley there may be only the fit's, and the holes' masses and coefficients may be well off. Valleys with a barrier of under 15 meV between them count as one.", "If the real crystal has a gap, even HSE06 may leave it too narrow or closed, since the structure was relaxed without one, which can move the bonds that set it.", "The undoped crystal's own electrons and holes change the coefficient by 10 μV/K or more up to 10¹⁹ per cm³ at 600 K and up to 10²⁰ at 900 K, and the second set's often at heavier doping and lower temperature too. Those values, of which some even have their sign reversed, hang on the gap, and on giving electrons and holes the same relaxation time.", "The highest power factor is sought among the dopings of 10¹⁷ to 10²¹ per cm³ that give the coefficient the carriers' own sign, and leave the Fermi level within 0.5 eV of the gap. At 300, 600 and 900 K it is still rising at one of those limits.", "The remaining notes are on the crystal's structure and ground state.", "Another structure of this formula, in space group I4_1/a, lies 11 meV per atom below the crystal.", "The ground state's bands, in r²SCAN, touch or overlap only slightly, and that functional can close a real gap.", "Spin–orbit coupling takes the ground state's density of states at the Fermi level from 0.05 to 0.01 per eV per atom."]}, "run_times": {"this_property": ["r²SCAN+SOC single point with band energies, 9 runs (24 atoms, 192 k-points): from 32 s (bands at 13 k-points) to 59 s (bands at 60 k-points) on 16 vCPUs (AMD EPYC), summing to 6.8 min.", "Gaussian-process model of a hybrid's correction to the bands, 5 runs: 1 to 2 s each on 4 vCPUs (AMD EPYC), summing to 9 s.", "HSE06+SOC single point with band energies, 8 runs (24 atoms, 18 k-points, light settings): from 81 s to 99 s (both of those: bands at 6 k-points) on 32 vCPUs (AMD EPYC), summing to 12 min.", "BoltzTraP2, band interpolation and Boltzmann transport (24 atoms, 6 bands, 238 irreducible k-points): 4 s on 4 vCPUs (AMD EPYC).", "BoltzTraP2, band interpolation and search for valleys (24 atoms, 6 bands, 238 irreducible k-points): 2 s on 4 vCPUs (AMD EPYC).", "Together these used 8.3 vCPU-hours."]}}